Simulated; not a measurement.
{"formula": "RbCrIO6", "space_group": "C2", "property": "refractive index and optical absorption", "method": {"name": "r²SCAN by independent particles, moved to HSE06's gap, without excitons, local fields, phonons or spin–orbit coupling", "program": "dft", "known_error": "We have no test on magnets, and in our tests on 54 other crystals with direct gaps over 1.2 eV, it missed the refractive index measured below the gap by 3% on average."}, "notes": ["The onsets share the error of HSE06's gap. In our tests on 44 magnetic insulators of 3d metals, HSE06 missed the measured gap, mostly an edge of absorption, by 0.7 eV on average, and was usually too wide.", "The remaining notes are on the crystal's structure and ground state.", "r²SCAN can choose the wrong magnetic order, or give one to a crystal that really has none."], "caution": "Some of these results are doubtful; see the notes after them.", "values": {"refractive_index_at_long_wavelengths": 1.86, "electronic_permittivity": 3.46, "refractive_index_at_589_nm": 1.92, "refractive_index_at_589_nm_by_polarisation": {"at 16° from c": 1.78, "at 16° from b": 1.96, "at 23° from a": 2.01}, "birefringence_at_long_wavelengths": 0.187, "birefringence_at_589_nm": 0.228, "abbe_number": 17, "onset_of_direct_absorption_at_1_per_μm_eV": 2.97, "onset_above_band_gap_eV": 0.01, "onset_of_direct_absorption_at_10_per_μm_eV": 4.25, "direct_absorption_at_589_nm_per_μm": 0, "efficiency_of_an_ideal_solar_cell_0.5_μm_thick_by_direct_absorption_percent": 3.3}, "structure": {"cell": {"a": 5.165, "b": 8.669, "c": 6.369, "beta": 91.27}, "sites": [["Rb", "2a", 0, 0, 0], ["Cr", "2b", 0, 0.6754, 0.5], ["I", "2b", 0, 0.3318, 0.5], ["O", "4c", 0.1123, 0.4971, 0.6684], ["O", "4c", 0.189, 0.1921, 0.6681], ["O", "4c", 0.1979, 0.8023, 0.6698]], "relaxed_in": "r²SCAN", "starting_structure": "a calculated one from the Alexandria database"}, "ground_state": {"method": "r²SCAN", "program": "dft", "energy_above_hull_meV_per_atom": 67, "magnetic_order": "antiferromagnetic"}, "notes_on_the_results": {"notes": ["Every transition is moved up by 1.92 eV, which makes the least direct gap 2.97 eV, as in HSE06. That is also its band gap, to within 0.02 eV.", "The transition across r²SCAN's least direct gap is weak: its Kane energy 2|p|²/m is 0.01 eV, as a mean over polarisations. No transition at that point up to 3.0 eV higher has a mean Kane energy of 1 eV.", "Some polarisation reaches 1 per μm at 2.97 eV, but from 3.49 to 4.13 eV none does, and only at 4.19 eV do they all. The first polarisation lies at 45° from b and the last at 50° from a, 30° apart. In between, the strongest absorption falls back to 0.00 per μm, at 3.65 eV.", "Up to 10 eV, the mean ε₂, smoothed by 0.1 eV, has peaks of 2.2 at 4.5 eV, 3.3 at 6.4 eV, 3.6 at 7.9 eV and 2.5 at 8.8 eV.", "Sunlight (AM1.5G) offers 2.1 mA/cm² above the band gap of 2.95 eV, of which a film 500 nm thick on a mirror, with no reflection at its front, absorbs 1.4. With only the radiative loss of a perfect absorber with that gap, a film's efficiency would be 3.3%. That is as uncertain as the absorption near the edge.", "The shift exceeds the gap that it corrects, so the strength of the absorption near the edge is uncertain. Where that absorption is strong, the index is uncertain too, even at long wavelengths. In a magnet one shift for all transitions is crude, and those within an ion's own shell, which colour many such crystals, are missing. If p, d or f levels of I form a band edge, spin–orbit coupling mixes them, which can brighten a weak or forbidden transition, though not one that parity forbids, and can shrink the spread between polarisations.", "A weaker band lies below the main absorption, and the onset at 1 per μm may be either's.", "The remaining notes are on the crystal's structure and ground state.", "Without a U, the gap in r²SCAN of a compound with moments on an open d shell can be several times too narrow."]}, "run_times": {"this_property": ["HSE06 single point with band energies (18 atoms, 24 k-points, bands at 8 k-points, spin-polarised): 55 s on 16 vCPUs (AMD EPYC).", "r²SCAN single point with independent-particle optics (18 atoms, 144 k-points, 72-point k-mesh for the optics, 145 bands, k·p interpolation between the k-points, spin-polarised): 97 s on 16 vCPUs (AMD EPYC).", "r²SCAN single point with independent-particle optics (18 atoms, 144 k-points, 1 k-point for the optics, 35 empty bands, spin-polarised): 60 s on 16 vCPUs (AMD EPYC).", "Together these used 57 vCPU-minutes."]}}